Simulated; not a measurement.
{"formula": "Tm2MgGe2", "space_group": "P4/mbm", "property": "plasma frequency and Fermi velocity", "method": {"name": "r²SCAN", "program": "Our DFT code and BoltzTraP2 26.3.1", "known_error": "In our tests on 28 metals, its plasma frequencies missed the measured ones by 13% in the median and were mostly too high, most of all in the magnets Fe and FeSn, at 1.7 and 2.6 times the measured."}, "notes": ["BoltzTraP2 interpolated the bands from 635 irreducible k-points. The sums over the Fermi surface are at 300 K, without spin–orbit coupling. The plasma frequency is Drude's, unscreened. All electrons are taken to have one mean free path λ, which isn't calculated. Correlations that make electrons heavier are left out.", "The remaining notes are on the crystal's structure and ground state.", "Tm is calculated as trivalent, with its 4f electrons held in the core, so their moment and levels are left out. Its PAW file is pslibrary's, regenerated with an added f projector that was set by agreement with VASP."], "structure": {"cell": {"a": 7.152, "c": 4.169}, "sites": [["Tm", "4g", 0.1774, 0.6774, 0], ["Mg", "2b", 0, 0, 0.5], ["Ge", "4h", 0.376, 0.876, 0.5]], "relaxed_in": "r²SCAN", "starting_structure": "a calculated one from the Materials Project"}, "values": {"plasma_frequency_eV": 2.81, "rms_fermi_velocity_1e5_m_per_s": 5.29, "resistivity_times_mean_free_path_1e-16_ohm_m2": 34.0, "lowest_plasma_frequency_eV": 2.46, "highest_plasma_frequency_eV": 3.4, "resistivity_times_mean_free_path_along_best_axis_1e-16_ohm_m2": 23.2, "resistivity_times_mean_free_path_along_worst_axis_1e-16_ohm_m2": 44.3}, "ground_state": {"method": "r²SCAN", "program": "our DFT code", "energy_above_hull_meV_per_atom": 0, "magnetic_order_without_4f_moments": "none"}, "notes_on_the_results": {"notes": ["The plasma frequency is 2.46 eV in the ab plane and 3.40 along c, with a root mean square of 2.81. On their own k-mesh, these sums have 0.23 states per eV and atom at the Fermi level.", "The resistivity times λ is 44.3 × 10⁻¹⁶ Ω m² in the ab plane and 23.2 along c, with a harmonic mean of 34.0."]}, "run_times": {"this_property": ["Our DFT code, r²SCAN single point with band energies (10 atoms, 216 k-points, bands at 48 k-points): 28 s on 4 vCPUs (AMD EPYC).", "Our DFT code, r²SCAN single point with band energies, 6 runs (10 atoms, 216 k-points): from 10 s (bands at 110 k-points) to 25 s (bands at 635 k-points) on 16 vCPUs (AMD EPYC), summing to 1.7 min.", "BoltzTraP2, band interpolation and Boltzmann transport, 4 runs (10 atoms, 5 bands): from 3 s (252 irreducible k-points) to 7 s (635 irreducible k-points) on 4 vCPUs (AMD EPYC), summing to 18 s.", "Together these used 30 vCPU-minutes."]}}